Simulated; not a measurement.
{"formula": "Cs3Ac3PaS8", "space_group": "R-3m", "property": "relaxed structure and formation energy", "method": {"name": "r²SCAN+rVV10", "program": "dft", "known_error": "On compounds of Pa to Cm in our tests, with or without rVV10, it missed over 50 measured formation enthalpies by 0.07 to 0.08 eV per atom and 147 volumes by 2.2% on average."}, "notes": ["A learned potential took the relaxation's first steps, and DFT finished it. No distortion of lower symmetry was looked for, except any that an order of spins or orbitals brings, so the crystal may be unstable against one.", "The values with spin–orbit coupling rest on a further run, with no atom moved and the spins started along c. All the others leave it out. With Pa to Cm we haven't tested the coupling's effect on the formation energy against measurement, and it can differ much between functionals and between programs.", "The hull is built from a list of measured and predicted phases of these elements, in the same method. Most of those were relaxed by a learned potential and then loosely by DFT, which in a few left the potential's cell as it was.", "In our tests the cohesive energies of Th to Cm missed by up to 1 eV per atom.", "A label such as S1 counts that element's sites, in the structure's order.", "The formation energy is relative to bcc Cs, fcc Ac, tetragonal Pa and orthorhombic S₈.", "Our list of phases has no other structure of this formula, so none was compared.", "Few compounds of Pa have been made, so a missing competing phase is likelier than usual.", "A partly filled 5f shell has several states in r²SCAN, and a calculation can end in one that is up to 0.1 eV per atom above the lowest, with another gap and another ranking of the magnetic orders.", "The moments on protactinium are the spins alone, without the orbital moment, which opposes the spin and is usually as large or larger. The real moments on protactinium, and their order, may be quite different, or they may vanish.", "Actinium and protactinium have no stable isotopes, so this crystal is radioactive.", "With spin–orbit coupling a gap in r²SCAN+rVV10 is usually too narrow, so it needn't be nearer the real one than the gap without.", "r²SCAN+rVV10 can choose the wrong magnetic order, or give one to a crystal that really has none."], "caution": "Some of these results are doubtful; see the notes after them.", "values": {"formation_energy_eV_per_atom": -2.126, "energy_above_hull_meV_per_atom": 35, "cohesive_energy_eV_per_atom": 5.15, "band_gap_eV": 0.64, "gap_is_direct": true, "least_direct_gap_eV": 0.64, "density_g_per_cm3": 4.84, "volume_Å3_per_atom": 35.83, "magnetic_order": "ferromagnetic", "kind_of_order_is_decided_in_this_method": false, "net_moment_μB_per_formula_unit": 1.0, "formation_energy_with_spin_orbit_eV_per_atom": -2.123, "band_gap_with_spin_orbit_eV": 0.51, "dimensions_of_bonding": 3, "is_polar": false, "nearest_neighbours_Å": {"Pa–S": 2.77, "Ac–S": 2.97, "Cs–S": 3.54}, "neighbours": {"Cs": "6 S (2 at 3.54 and 4 at 3.55 Å)", "Ac": "6 S (2 at 2.97 and 4 at 3.01 Å) [AcS₆ octahedron, angles 78 to 102°]", "Pa": "6 S at 2.77 Å [PaS₆ octahedron, angles 86 to 94°]", "S1": "3 Ac at 2.97 Å and 3 Cs at 3.54 Å", "S2": "1 Pa at 2.77 Å, 2 Ac at 3.01 Å and 2 Cs at 3.55 Å"}, "lowest_mixture_of_other_formulas": [{"formula": "CsAcS2", "space_group": "P6_3/mmc", "share_of_atoms": 0.622, "formation_energy_eV_per_atom": -2.192, "structure_is_by_analogy": true}, {"formula": "Cs2Pa2S5", "space_group": "Cmce", "share_of_atoms": 0.2, "formation_energy_eV_per_atom": -1.855, "structure_is_from": "OQMD"}, {"formula": "Ac2PaS5", "space_group": "Pnma", "share_of_atoms": 0.178, "formation_energy_eV_per_atom": -2.393, "structure_is_from": "Alexandria"}], "energy_above_that_mixture_meV_per_atom": 35}, "structure": {"cell": {"a": 8.734, "c": 24.405}, "sites": [["Cs", "9d", 0.5, 0, 0.5], ["Ac", "9e", 0.5, 0, 0], ["Pa", "3a", 0, 0, 0], ["S", "6c", 0, 0, 0.2687], ["S", "18h", 0.1547, 0.8453, 0.0607]], "relaxed_in": "r²SCAN+rVV10", "before_relaxation": {"source": "a calculated one from the Alexandria database", "space_group": "R-3m", "cell": {"a": 8.79, "c": 24.644}, "sites": [["Cs", "9d", 0.5, 0, 0.5], ["Ac", "9e", 0.5, 0, 0], ["Pa", "3a", 0, 0, 0], ["S", "6c", 0, 0, 0.2695], ["S", "18h", 0.1544, 0.8456, 0.0596]]}}, "notes_on_the_results": {"notes": ["Another state ties with parallel spins, which are shown by convention.", "Through its 6 S, Ac shares edges with 4 Ac and 2 Pa. Through its 6 S, Pa shares edges with 6 Ac. That count leaves out Cs.", "The magnetic order is undecided, since the lowest states are too close to rank with confidence. The spins lie 8.7 Å or more apart and hardly couple, so they would be paramagnetic at all but the lowest temperatures.", "The band gap is direct, at Γ. Both edges of the gap belong to the majority spin. r²SCAN puts the filled 5f levels of protactinium too high and the empty ones too low, so the real gap may be much wider than r²SCAN's.", "Spin–orbit coupling changes the gap by at most a third, and on average narrows the direct gaps by under a third of the least one, so the bands are taken not to be inverted by it."]}, "run_times": {"relaxation_and_ground_state": ["The learned potential PET-MAD, first guess at the structure, which DFT may not use (15 atoms): 9 s on 4 vCPUs (AMD EPYC).", "r²SCAN+rVV10 single point, 2 runs (15 atoms): 51 s (50 k-points, light settings) and 1.8 min (25 k-points, spin-polarised) on 4 vCPUs (Intel Xeon).", "r²SCAN+rVV10 single point, 6 runs (spin-polarised): from 14 s (15 atoms, 4×4×4 k-mesh, light settings) to 56 s (30 atoms, 32 k-points, light settings) on 16 vCPUs, summing to 3.9 min.", "r²SCAN+rVV10 relaxation, 4 runs (spin-polarised): from 69 s (15 atoms, 108 k-points, 2 steps) to 2.8 min (30 atoms, 64 k-points, 2 steps) on 16 vCPUs, summing to 8.2 min.", "r²SCAN+rVV10 single point with band energies, 3 runs (15 atoms, spin-polarised): from 19 s (25 k-points, bands at 8 k-points) to 34 s (128 k-points, bands at 32 k-points) on 16 vCPUs (AMD EPYC), summing to 78 s.", "r²SCAN+rVV10+SOC single point with band energies, 2 runs (15 atoms, 25 k-points): 83 s (bands at 8 k-points) and 5.0 min (with a search for the band edges over many further k-points) on 16 vCPUs.", "Together these used 5.4 vCPU-hours."]}}